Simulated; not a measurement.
{"property": "the formation energy and dipole of a step, from a vicinal face", "crystal": "CoSi₂, in the fluorite structure", "terrace": "(111)", "step": "the A step (close-packed, with a square microfacet)", "vicinal_face": "(223)", "PBEsol_sizes_ang": {"terraces' width": 15.18, "step's period": 3.76, "step's height": 3.07}, "series": ["The A step (close-packed, with a square microfacet) on CoSi₂(111), by the terraces' width", "The A step (close-packed, with a square microfacet) between (111) terraces, on the (223) faces of fluorite crystals, by the crystal"], "method": "Plane-wave PAW DFT in VASP 6.6.1, in r²SCAN+rVV10, PBEsol, RPBE and LDA, with the datasets Si and Co (made for PBE), a cutoff of 400 eV and 0.3 eV of first-order Methfessel–Paxton smearing, from which the energies are extrapolated to none. In rVV10, b is 11.95. PBEsol relaxed the atoms, keeping their symmetry, until no force passed 0.009 eV/Å, with rough real-space projectors and 14 k-points in the whole zone. Each method's energy is a single point on that structure, stretched to the method's own bulk lattice, on 72 k-points in PBEsol and as dense a mesh in the others. Each slab's energy includes a small correction for the truncation of its Ewald sum. The runs have no spin. There is no spin–orbit, zero-point or thermal term. No reconstruction was tried, though some real faces and edges have one.", "definitions": "A vicinal face is a regular staircase of terraces and steps, each one layer high. The step's energy is the face's energy less that of its terraces, for each period or length of step, so it includes the steps' interaction at this spacing. The terraces' part is read from a straight line through the energies of relaxed flat slabs of 3 to 8 layers, whose single points have 867 k-points, at as many Co atoms for the area projected on the terrace. That fit, and the mean that gives the terrace's work function, weight the thicker slabs more. A layer is the three atomic planes Si–Co–Si, and the terrace ends in a whole one. The edge can end at different rows of atoms, and 3 such endings are given, from the lowest in PBEsol up. Each is the one that lacks fewest neighbours for its composition, of those in which each of the layer's planes ends in a whole row. Compositions that are off by 1.5 atoms or more in each period weren't tried, nor edges with a singly bonded atom. No edge with partly filled rows or swapped atoms was tried. An edge with more or less Si has an energy that depends on the chemical potentials. It's given midway between the limits that the pure elements set at 0 K, and at each limit, though other compounds may narrow that range. The dipole is the fall in the work function from the flat terrace's, times the face's area for each period of step and the vacuum's permittivity, and is positive with its positive end outward. Each slab was cut from the bulk crystal with a centre of inversion, so that its two faces are alike, and no atom is held. Lengths are in Å, and atoms are listed from the outermost in. Neighbours are those within 2.76 Å as cut. An atom's move and the mean change in its distances to them are from the slab as cut. Its d centre is the mean energy of its filled d states, relative to the Fermi level.", "known_errors": "This method missed our check against 13 measured step energies, some of which are free energies at high temperature. r²SCAN+rVV10's median error was 17% (PBEsol 11%, LDA 14%, RPBE 41%), within our mark of 20%, but only 61% of clearly different pairs came in the right order, where we asked for 80%. Its eight values on Cu, Ag, Pt and Pb were all within 20%, and two on TiN(100) within 31%. On Nb(110) it was five times the measured value, whose surface probably held oxygen. Its dipoles were 28% under the measured one on Cu(111), and 76% under on Pt(111). In PBEsol tests, steps' energies on Cu(111), Cu(100), Ru(0001), Mo(110) and Ir(111) stayed within ±1.5% in slabs 16 to 24 Å thick. Al's were up to 17% higher at 18 Å than at 24 Å with a denser k-mesh and wider smearing, and their dipoles were up to 3.5 times as large, or of the other sign. From 24 to 36 Å, four of Al's then stayed within ±3%, though their dipoles still moved by 10 to 28%. One on Ir(110) varied by ±9% from 18 to 30 Å, one on Pb(100) by ±10% from 18 to 24 Å, and one on Pb(111) by ±13% from 18 to 36 Å. On wide terraces of Cu and Ag, a k-mesh 1.7 times as dense each way moved them by 1 to 3%. Relaxing in each method moved those on Cu, Ru, Mo and TiN(100) by at most 0.5%. None of 13 steps found a lower structure when shaken in a cell twice as long.", "endings": [{"ending": "the first, in which the atom with fewest neighbours is Si, with 5, and each period has 1 more Si atom than the crystal and its terraces would have", "step_energy_meV_per_period": {"r²SCAN+rVV10": 859, "PBEsol": 837, "RPBE": 820, "LDA": 875}, "step_energy_meV_per_ang": {"r²SCAN+rVV10": 228.9, "PBEsol": 222.7, "RPBE": 215.4, "LDA": 234.0}, "agreement": "The methods agree on its sign, and their range is 6% of their mean.", "step_energy_at_the_Co-rich_limit_meV_per_period": {"r²SCAN+rVV10": 1183, "PBEsol": 1274, "RPBE": 1138, "LDA": 1336}, "step_energy_at_the_Si-rich_limit_meV_per_period": {"r²SCAN+rVV10": 535, "PBEsol": 399, "RPBE": 502, "LDA": 413}, "changes_in_PBEsol's_energy_per_period_in_numerical_checks": {"a slab about 13 Å thick in place of 18": "-64 meV (8%)", "a k-mesh about 1.25 times as coarse each way": "-1 meV (0%)", "the two flat slabs of the nearest thicknesses in place of the line through all": "-17 meV (2%)"}, "trial_with_spin": "In r²SCAN+rVV10, on the relaxation's k-mesh and begun with 1 μB on each transition-metal atom, the thinner slab kept no moment over 0.05 μB.", "vicinal_face's_surface_energy_J_per_m2": {"r²SCAN+rVV10": 2.154, "PBEsol": 1.947, "RPBE": 1.541, "LDA": 2.029}, "vicinal_face's_work_function_eV": {"r²SCAN+rVV10": 5.1, "PBEsol": 4.97, "RPBE": 4.85, "LDA": 5.1}, "step_dipole_debye_per_period": {"r²SCAN+rVV10": 0.298, "PBEsol": 0.252, "RPBE": 0.216, "LDA": 0.26}, "change_in_PBEsol's_dipole_on_the_thinner_slab": "+0.051 debye (20%)", "in_PBEsol": {"missing_neighbours_per_period_beyond_the_terraces'": 2.67, "fall_in_the_step's_energy_by_relaxation_meV_per_period": 114, "slab": {"face": "(223)", "atoms": {"Si": 56, "Co": 27}, "thickness_in_the_terrace's_layers": 5.8, "cell_ang": [[3.757, 0.0, 0.0], [0.0, 15.491, 0.0], [0.0, 0.0, 30.7]], "upper_face's_atoms_that_lack_neighbours": ["Si at 0.00 11.37 24.49; 5 neighbours; moved by +0.00 -0.02 -0.20; bonds -3.5%", "Si at 1.88 8.22 23.94; 6 neighbours; moved by +0.00 +0.02 -0.11; bonds -1.6%", "Co at 1.88 10.49 23.71; 7 neighbours; moved by +0.00 +0.01 -0.01; bonds -1.2%; d centre -2.37 eV", "Si at 1.88 12.68 23.31; 7 neighbours; moved by +0.00 -0.07 -0.09; bonds -2.3%", "Si at 0.00 5.03 23.30; 6 neighbours; moved by +0.00 +0.01 -0.10; bonds -1.7%", "Co at 0.00 7.29 23.06; 7 neighbours; moved by +0.00 +0.00 -0.02; bonds -0.7%; d centre -2.15 eV", "Si at 1.88 1.86 22.66; 6 neighbours; moved by +0.00 +0.03 -0.10; bonds -1.9%", "Co at 1.88 4.09 22.44; 7 neighbours; moved by +0.00 -0.01 +0.01; bonds -0.7%; d centre -2.14 eV", "Si at 0.00 14.16 22.15; 8 neighbours; moved by +0.00 +0.03 +0.04; bonds +0.1%", "Co at 0.00 0.87 21.83; 7 neighbours; moved by +0.00 -0.04 +0.04; bonds -0.4%; d centre -2.19 eV"]}}}, {"ending": "the second, in which the atom with fewest neighbours is Si, with 5, and each period has no excess of either element", "step_energy_meV_per_period": {"r²SCAN+rVV10": 1194, "PBEsol": 1204, "RPBE": 985, "LDA": 1273}, "step_energy_meV_per_ang": {"r²SCAN+rVV10": 318.3, "PBEsol": 320.4, "RPBE": 258.7, "LDA": 340.6}, "agreement": "The methods agree on its sign, and their range is 25% of their mean.", "changes_in_PBEsol's_energy_per_period_in_numerical_checks": {"a slab about 13 Å thick in place of 18": "-60 meV (5%)", "a k-mesh about 1.25 times as coarse each way": "+1 meV (0%)", "the two flat slabs of the nearest thicknesses in place of the line through all": "-17 meV (1%)"}, "trial_with_spin": "In r²SCAN+rVV10, on the relaxation's k-mesh and begun with 1 μB on each transition-metal atom, the thinner slab kept no moment over 0.05 μB.", "vicinal_face's_surface_energy_J_per_m2": {"r²SCAN+rVV10": 2.246, "PBEsol": 2.048, "RPBE": 1.585, "LDA": 2.14}, "vicinal_face's_work_function_eV": {"r²SCAN+rVV10": 5.06, "PBEsol": 4.95, "RPBE": 4.8, "LDA": 5.11}, "step_dipole_debye_per_period": {"r²SCAN+rVV10": 0.36, "PBEsol": 0.277, "RPBE": 0.306, "LDA": 0.24}, "change_in_PBEsol's_dipole_on_the_thinner_slab": "+0.040 debye (14%)", "in_PBEsol": {"missing_neighbours_per_period_beyond_the_terraces'": 2.67, "fall_in_the_step's_energy_by_relaxation_meV_per_period": 90, "slab": {"face": "(223)", "atoms": {"Si": 54, "Co": 27}, "thickness_in_the_terrace's_layers": 5.8, "cell_ang": [[3.757, 0.0, 0.0], [0.0, 15.491, 0.0], [0.0, 0.0, 29.4]], "upper_face's_atoms_that_lack_neighbours": ["Si at 1.88 8.22 23.17; 6 neighbours; moved by +0.00 +0.02 -0.23; bonds -2.9%", "Co at 1.88 10.50 23.04; 5 neighbours; moved by +0.00 +0.02 -0.04; bonds -1.4%; d centre -1.77 eV", "Si at 1.88 12.70 22.68; 5 neighbours; moved by +0.00 -0.05 -0.08; bonds -2.3%", "Si at 0.00 5.04 22.63; 6 neighbours; moved by +0.00 +0.03 -0.13; bonds -1.8%", "Co at 0.00 7.31 22.39; 7 neighbours; moved by +0.00 +0.02 -0.04; bonds -0.8%; d centre -2.23 eV", "Si at 0.00 9.62 22.10; 9 neighbours; moved by +0.00 +0.06 -0.01; bonds -0.8%", "Si at 1.88 1.86 21.99; 6 neighbours; moved by +0.00 +0.03 -0.12; bonds -2.0%", "Co at 1.88 4.10 21.78; 7 neighbours; moved by +0.00 +0.00 -0.01; bonds -0.8%; d centre -2.19 eV", "Si at 0.00 14.12 21.52; 8 neighbours; moved by +0.00 +0.00 +0.06; bonds +0.2%", "Co at 0.00 0.86 21.19; 7 neighbours; moved by +0.00 -0.05 +0.04; bonds -0.2%; d centre -2.17 eV"]}}}, {"ending": "the third, in which the atom with fewest neighbours is Co, with 4, and each period has 1 fewer Si atom than the crystal and its terraces would have", "step_energy_meV_per_period": {"r²SCAN+rVV10": 1568, "PBEsol": 1544, "RPBE": 1158, "LDA": 1646}, "step_energy_meV_per_ang": {"r²SCAN+rVV10": 417.7, "PBEsol": 410.9, "RPBE": 304.1, "LDA": 440.4}, "agreement": "The methods agree on its sign, and their range is 33% of their mean.", "step_energy_at_the_Co-rich_limit_meV_per_period": {"r²SCAN+rVV10": 1243, "PBEsol": 1106, "RPBE": 840, "LDA": 1185}, "step_energy_at_the_Si-rich_limit_meV_per_period": {"r²SCAN+rVV10": 1892, "PBEsol": 1982, "RPBE": 1476, "LDA": 2108}, "changes_in_PBEsol's_energy_per_period_in_numerical_checks": {"a slab about 13 Å thick in place of 18": "-78 meV (5%)", "a k-mesh about 1.25 times as coarse each way": "-1 meV (0%)", "the two flat slabs of the nearest thicknesses in place of the line through all": "-45 meV (3%)"}, "trial_with_spin": "In r²SCAN+rVV10, on the relaxation's k-mesh and begun with 1 μB on each transition-metal atom, the thinner slab kept no moment over 0.05 μB.", "vicinal_face's_surface_energy_J_per_m2": {"r²SCAN+rVV10": 2.349, "PBEsol": 2.141, "RPBE": 1.632, "LDA": 2.244}, "vicinal_face's_work_function_eV": {"PBEsol": 4.76, "RPBE": 4.59, "LDA": 4.93}, "step_dipole_debye_per_period": {"PBEsol": 0.581, "RPBE": 0.625, "LDA": 0.528}, "left_out": "That work function and the dipole aren't given in r²SCAN+rVV10, where the runs met their tolerance on the energy before the densities had settled enough for those.", "change_in_PBEsol's_dipole_on_the_thinner_slab": "+0.070 debye (12%)", "in_PBEsol": {"missing_neighbours_per_period_beyond_the_terraces'": 2.67, "fall_in_the_step's_energy_by_relaxation_meV_per_period": 148, "slab": {"face": "(223)", "atoms": {"Co": 28, "Si": 54}, "thickness_in_the_terrace's_layers": 6.0, "cell_ang": [[3.757, 0.0, 0.0], [0.0, 15.491, 0.0], [0.0, 0.0, 30.0]], "upper_face's_atoms_that_lack_neighbours": ["Si at 0.94 9.93 23.75; 6 neighbours; moved by +0.00 +0.14 -0.27; bonds -3.3%", "Co at 0.94 12.15 23.50; 4 neighbours; moved by +0.00 +0.08 -0.20; bonds -2.9%; d centre -1.56 eV", "Si at 2.82 6.66 23.24; 6 neighbours; moved by +0.00 +0.05 -0.13; bonds -1.8%", "Co at 2.82 8.94 23.00; 7 neighbours; moved by +0.00 +0.06 -0.05; bonds -0.6%; d centre -2.22 eV", "Si at 2.82 11.23 22.67; 9 neighbours; moved by +0.00 +0.06 -0.06; bonds -1.4%", "Si at 0.94 3.43 22.63; 6 neighbours; moved by +0.00 +0.02 -0.10; bonds -1.8%", "Co at 0.94 5.70 22.40; 7 neighbours; moved by +0.00 +0.00 -0.01; bonds -0.6%; d centre -2.15 eV", "Si at 2.82 0.25 22.02; 6 neighbours; moved by +0.00 +0.02 -0.07; bonds -1.7%", "Co at 2.82 2.49 21.78; 7 neighbours; moved by +0.00 -0.01 +0.01; bonds -0.6%; d centre -2.15 eV", "Si at 0.94 12.54 21.33; 9 neighbours; moved by +0.00 +0.01 -0.12; bonds -1.4%", "Co at 0.94 14.78 21.18; 7 neighbours; moved by +0.00 -0.02 +0.06; bonds -0.4%; d centre -2.15 eV"]}}}], "terrace's_surface_energy_J_per_m2": {"r²SCAN+rVV10": 1.955, "PBEsol": 1.751, "RPBE": 1.348, "LDA": 1.822}, "terrace's_work_function_eV": {"r²SCAN+rVV10": 5.29, "PBEsol": 5.13, "RPBE": 4.99, "LDA": 5.27}, "crystal's_formation_energy_eV_per_formula_unit": {"r²SCAN+rVV10": -1.3, "PBEsol": -1.75, "RPBE": -1.27, "LDA": -1.85}, "bulk_lattices_ang": {"r²SCAN+rVV10": {"a": 5.307}, "PBEsol": {"a": 5.313}, "RPBE": {"a": 5.385}, "LDA": {"a": 5.287}}, "run_times": ["r²SCAN+rVV10 fit of a bulk lattice, in VASP, 3 runs (2 to 3 atoms): 133 to 2,502 s each on 16 vCPUs (AMD EPYC, Intel Xeon).", "PBEsol fit of a bulk lattice, in VASP, 3 runs (2 to 3 atoms): 43 to 775 s each on 16 vCPUs (AMD EPYC).", "RPBE fit of a bulk lattice, in VASP, 3 runs (2 to 3 atoms): 58 to 839 s each on 16 vCPUs (AMD EPYC).", "LDA fit of a bulk lattice, in VASP, 3 runs (2 to 3 atoms): 46 to 757 s each on 16 vCPUs (AMD EPYC).", "PBEsol relaxation of a slab, in VASP, 6 runs (58 to 83 atoms): 882 to 2,227 s each on 32 vCPUs (AMD EPYC).", "r²SCAN+rVV10 single point of a slab, in VASP, 6 runs (58 to 83 atoms): 529 to 5,584 s each on 32 vCPUs (AMD EPYC, Intel Xeon).", "PBEsol relaxation of a slab, in VASP, 6 runs (9 to 24 atoms): 141 to 1,016 s each on 16 vCPUs (AMD EPYC, Intel Xeon).", "r²SCAN+rVV10 single point of a slab, in VASP, 7 runs (9 to 24 atoms): 230 to 1,472 s each on 16 vCPUs (AMD EPYC, Intel Xeon).", "PBEsol single point of a slab, in VASP, 9 runs (58 to 83 atoms): 1,388 to 4,449 s each on 32 vCPUs (AMD EPYC, Intel Xeon).", "PBEsol single point of a slab, in VASP, 6 runs (9 to 24 atoms): 120 to 585 s each on 16 vCPUs (AMD EPYC, Intel Xeon).", "RPBE single point of a slab, in VASP, 3 runs (81 to 83 atoms): 2,886 to 3,146 s each on 32 vCPUs (AMD EPYC).", "RPBE single point of a slab, in VASP, 6 runs (9 to 24 atoms): 90 to 521 s each on 16 vCPUs (AMD EPYC, Intel Xeon).", "LDA single point of a slab, in VASP, 3 runs (81 to 83 atoms): 2,650 to 4,397 s each on 32 vCPUs (AMD EPYC).", "LDA single point of a slab, in VASP, 6 runs (9 to 24 atoms): 70 to 552 s each on 16 vCPUs (AMD EPYC, Intel Xeon).", "PBEsol relaxation of a slab, in VASP, which ended unfinished (82 atoms): 4,029 s on 32 vCPUs (AMD EPYC)."]}